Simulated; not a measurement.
{"formula": "Ru2CrGe", "space_group": "Fm-3m", "property": "surface energy and band edges", "of": {"face": "(1 1 1)", "termination": "half a plane of Ge, with Ru at 0.86 Å beneath it as cut"}, "method": {"name": "r²SCAN on a slab, with HSE06 for the band edges that are marked so", "program": "dft", "known_error": "Magnets with a gap are untested, and on ten faces of other crystals ionisation energies were on average 0.8 eV too low in r²SCAN and 0.4 eV off in HSE06, and up to 1.7 and 1.1 too low."}, "notes": ["The slab was started in the crystal's magnetic order, and no other was tried at the face.", "The band edges given are the crystal's own.", "The surface stress is rough: in our test on one face of a metal, it went from 0.8 to 1.9 N/m with the mesh and the thickness.", "The moments are sizes, for each element's outermost atoms, however deep those lie. Each is within a sphere whose radius is about 0.4 of its atom's shortest bond, so a change in that bond at the face changes the value by that alone.", "The cut leaves half of one plane on each side, and a face that ends in a whole plane can have very different values.", "The cut breaks 26.0 Ru–Ge (2.58 Å), 19.5 Cr–Ge (2.98 Å) and 13.0 Ru–Cr (2.58 Å) bonds per nm², besides 19.5 Ru–Ru (2.98 Å) contacts, for the two new faces together.", "The slab's atoms weren't shaken in DFT, so any distortion that orders the orbitals at the face may have been missed. In our tests with a U on six faces whose ions have a choice of orbitals, shaking lowered two surface energies, by 12 and 23%.", "The slab is bare and stoichiometric. A learned potential (PET-OMat) chose its cut and starting positions, from which r²SCAN relaxed it, with its middle held. A reconstruction may have been missed.", "The remaining notes are on the crystal's structure and ground state.", "r²SCAN can choose the wrong magnetic order, or give one to a crystal that really has none."], "caution": "Some of these results are doubtful; see the notes after them.", "structure": {"cell": {"a": 5.964}, "sites": [["Ru", "8c", 0.25, 0.25, 0.25], ["Cr", "4a", 0, 0, 0], ["Ge", "4b", 0.5, 0.5, 0.5]], "relaxed_in": "r²SCAN", "starting_structure": "a calculated one from the Materials Project", "slab": {"atoms": 80, "thickness_A": 17.2, "surface_cell": {"a": 7.31, "b": 8.43, "gamma": 90.0}}}, "values": {"surface_energy_J_per_m2": 2.93, "ionisation_energy_eV": 4.15, "electron_affinity_eV": 4.02, "ionisation_energy_hse06_eV": 4.12, "electron_affinity_hse06_eV": 3.77, "work_function_eV": 4.52, "gap_at_face_eV": 0.0, "tensile_surface_stress_averaged_over_directions_N_per_m": 1.6, "outer_atoms_move_out_from_slab_middle_A": {"Ge": -0.18}, "moment_within_spheres_of_topmost_atoms_μB": {"Cr": 2.36}, "their_moment_within_spheres_in_the_crystal_μB": {"Cr": 2.33}}, "ground_state": {"method": "r²SCAN", "program": "dft", "energy_above_hull_meV_per_atom": 0, "magnetic_order": "antiferromagnetic"}, "notes_on_the_results": {"notes": ["The slab has no gap. That may be because its faces have states of their own, but also because its d or f electrons have filled other orbitals than in the crystal, so all its values are doubtful.", "In the slab's middle the Fermi level lies 0.4 eV under the crystal's gap. In a thick crystal, charge would pass between the face and the inside and bend the bands, so the ionisation energy and the affinity may be too low by about as much.", "HSE06 was run on a mesh that is coarse for a slab with no gap, so its band edges are less sure.", "Another cut of this face gives 2.93 J/m², as the mean of its two sides.", "Another cut of this face gives 2.86 J/m², as the mean of its two sides.", "The remaining notes are on the crystal's structure and ground state.", "Calculated moments can open a gap as narrow as this crystal's in one that is really a metal, as r²SCAN's do in TaSe₂, though a real gap may also be wider."]}, "run_times": {"this_property": ["The learned potential PET-OMat, first guess at the structure, which DFT may not use (16 atoms): 9 s on 4 vCPUs (AMD EPYC).", "The learned potential PET-OMat, screening and relaxations of candidate slabs, 4 runs: from 24 s (at most 96 atoms, 1 face) to 2.3 min (at most 96 atoms, 6 faces) on 16 vCPUs, summing to 4.4 min.", "r²SCAN relaxation in a fixed cell, 14 runs (spin-polarised, cell with vacuum): from 84 s (48 atoms, 12 k-points, 6 steps) to 16 min (80 atoms, 25 k-points, 8 steps) on 16 vCPUs, summing to 55 min.", "r²SCAN relaxation in a fixed cell (48 atoms, 25 k-points, spin-polarised, cell with vacuum, 2 steps): 5 s on one H100 GPU.", "r²SCAN single point, 23 runs (spin-polarised): from 19 s (48 atoms, 9 k-points, cell with vacuum) to 18 min (80 atoms, 56 k-points, cell with vacuum) on 16 vCPUs, summing to 1.9 h.", "r²SCAN single point, 3 runs (16 atoms, spin-polarised): from 56 s (150 k-points) to 4.3 min (1,024 k-points) on 4 vCPUs, summing to 6.8 min.", "HSE06 single point with band energies (16 atoms, 32 k-points, bands at 3 k-points, spin-polarised): 58 s on 16 vCPUs (AMD EPYC).", "HSE06 single point (16 atoms, 32 k-points, spin-polarised): 94 s on 16 vCPUs (AMD EPYC).", "HSE06 single point with band energies, 2 runs (16 atoms, 32 k-points, bands at 4 k-points, spin-polarised): 62 to 65 s each on 16 vCPUs (AMD EPYC).", "r²SCAN single point with band energies, 2 runs (16 atoms, bands at 1 k-point, spin-polarised): 14 s (32 k-points) and 24 s (5×5×5 k-mesh) on 4 vCPUs (AMD EPYC).", "HSE06 single point, unfinished (48 atoms, 9 k-points, spin-polarised, cell with vacuum): 5.0 h on 16 vCPUs (AMD EPYC).", "HSE06 single point, 4 runs (spin-polarised, cell with vacuum): from 5.5 min (32 atoms, 16 k-points) to 17 min (48 atoms, 9 k-points) on 16 vCPUs, summing to 49 min.", "Together these used 141 vCPU-hours and 5 s of an H100.", "These runs were for 5 cuts of its faces together."]}}